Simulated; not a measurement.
{"formula": "NiPSe", "space_group": "Pmn2_1", "property": "band gap", "method": {"name": "HSE06, without phonons or spin–orbit coupling", "program": "dft", "known_error": "In our tests HSE06 closed several narrow gaps, of up to 0.3 eV, and an optical one of 0.75 eV. A zero can also be false where the real crystal has a lower symmetry."}, "notes": ["The calculation keeps the crystal's symmetry, so it could miss a gap that needs orbitals or charges to order, or atoms to pair."], "values": {"band_gap_eV": 0.0}, "structure": {"cell": {"a": 3.566, "b": 4.718, "c": 5.652}, "sites": [["P", "2a", 0, 0.0434, 0], ["Ni", "2a", 0, 0.2212, 0.3736], ["Se", "2a", 0, 0.4428, 0.7564]], "relaxed_in": "r²SCAN", "starting_structure": "a guess, made by putting other elements into a known structure and scaling its cell"}, "ground_state": {"method": "r²SCAN", "program": "dft", "energy_above_hull_meV_per_atom": 54, "band_gap_eV": 0.0, "magnetic_order": "none"}, "notes_on_the_results": {"notes": ["The remaining notes are on the crystal's structure and ground state.", "Another structure of this formula, one built by analogy with a form of PdPSe, in space group Pbcn, lies 26 meV per atom below the crystal."]}, "run_times": {"this_property": ["HSE06 single point with band energies (6 atoms, 192 k-points, bands at 4 k-points): 20 s on 16 vCPUs (Intel Xeon).", "HSE06 single point (6 atoms, 192 k-points): 20 s on 16 vCPUs (Intel Xeon).", "Together these used 11 vCPU-minutes."]}}